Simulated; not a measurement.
{"material": "amorphous SiO₂/largely crystalline HfO₂ with an oxide layer of 75% Nb and 25% Al", "family": "dipole layers between amorphous silica and largely crystalline hafnia", "design": {"dopant": "Nb", "codopant": "Al", "share": 25}, "added_cations_1e14_per_cm2": {"Al": 1.81, "Nb": 5.44}, "method": "Learned potentials made this structure. NEP89 quenched the two films, and PET-MAD relaxed them, and then, with every mass set to 25 u, melted the middle of the stack at 5000 K, held it at 3200 K for 4.5 ps, cooled it to 1400 K in 9 ps and then to 100 K, and relaxed it. r²SCAN at 500 eV (PAW, Γ point, dipole correction) then relaxed it for up to 12 steps, towards 0.12 eV/Å. Atoms tagged 0 stayed where the potentials put them, and those tagged 2 moved as one body. The undoped stacks' and crystalline oxides' values were calculated beforehand in the DFT code, with the same PAW files. A threshold shift is the vacuum step of a blank, which is the same stack with a layer of HfO₂, less this stack's.", "check_against_measurements": "This method missed its check: for six elements, differences between mean shifts were 0.32 V off, where 0.25 was allowed and predicting no change gives 0.44. That supports a large change's direction, and not its size. The other quantities are unchecked. Measured with Al alone, in other stacks: +40 mV for each 10¹⁴/cm² (Suarez-Segovia et al., IEEE Electron Device Letters), and +0.12 V for 0.56 nm of its oxide (Zheng et al., IEEE Transactions on Electron Devices, 2022). No measured shift was compared for Nb.", "limits": "There is no silicon channel, gate metal or fixed charge, and the layer was put at the interface by hand. The potentials have no explicit long-range electrostatics. PET-MAD's energies favour large dipoles more than r²SCAN's do, so it probably exaggerates differences between layers. The slab's free faces can set its gap. The melt's height is fixed by an assumed volume for each oxide, which the added thickness mostly repeats.", "note": "This is one small glass. Its step scatters from glass to glass by 0.6 to 1.2 V, depending on the layer, so only the mean of many is a prediction. A state's shares are as the DFT code divides it among the atoms, and another division would give other shares.", "zero_of_the_shifts": "The blank only adds HfO₂ to HfO₂, which should shift nothing, yet its vacuum step lies 0.26 ± 0.05 V from that of the stack with no layer, for an unknown cause. So the zero of these shifts is unsure by about that much, and those from the blank were mostly more negative than the measured ones. This layer's mean shift is negative from the blank and positive from the stack with no layer, so the calculation doesn't show which way it moves a threshold.", "threshold_shift_of_all_cells_V": {"mean": -0.023, "standard_error": 0.067, "cells": 127, "mean_from_the_stack_with_no_layer": 0.238}, "r2SCAN": {"vacuum_step_hafnia_less_silica_eV": -0.651, "slab_gap_eV": 2.996, "highest_filled_state_shares": {"O": 0.96, "Si": 0.01, "Hf": 0.03, "Nb": 0.01, "Al": 0.0}, "lowest_empty_state_shares": {"O": 0.32, "Si": 0.02, "Hf": 0.0, "Nb": 0.65, "Al": 0.0}, "threshold_shift_V": -1.051, "largest_force_left_eV_per_angstrom": 0.086, "dopants": {"Al": {"effective_coordination_number": 3.83, "oxygen_bond_angstrom": 1.732, "share_of_its_oxygens_on_Si": 0.5, "share_of_its_oxygens_on_Hf": 0.12}, "Nb": {"effective_coordination_number": 4.56, "oxygen_bond_angstrom": 1.907, "share_of_its_oxygens_on_Si": 0.38, "share_of_its_oxygens_on_Hf": 0.46}}, "Si_O_Si_bridges": 39, "oxygens_on_one_Si": 18, "O_O_bonds": 0}, "structure_from_the_learned_potentials": {"cell_angstrom": [10.5, 10.5, 29.0], "elements": "O O O O O Si Si Si Si O Si Si O O O O O O O O Si Si O O Si Si O O O O Si O O Si Si O O Si O O Si Si Si Si O Si O O O O O O Si Si O O O Si O O O O O Si O O O O O Si O O Hf O Hf Hf Hf Hf O O O O O O O O O O O Hf O O O O O O O O O O O O O O Hf Hf Hf O O O O O Hf Hf Hf O O O O O Hf Hf Hf Hf Hf Hf O Hf O Hf Hf O O O O O Hf Hf O O Hf O O O O O O O O O O O O Nb O O O Nb O Al O Nb O Nb O Al O Nb Nb O", "tags": "01101001111001001110010101100011110000111111101110000111000000000011100122111121112121122122212112121221121221212121121212212222112211112122211211111111111111111111111111", "positions_angstrom": [[1.5, 6.109, 8.39], [1.04, 1.66, 12.199], [1.258, 10.15, 10.557], [9.453, 1.032, 5.063], [9.323, 7.155, 17.031], [4.208, 8.184, 6.068], [9.647, 2.476, 5.858], [9.942, 4.052, 15.208], [0.788, 8.698, 11.021], [3.631, 9.282, 9.958], [8.004, 4.961, 9.24], [3.072, 6.487, 8.257], [7.533, 4.379, 7.759], [10.356, 3.164, 13.897], [8.498, 3.562, 5.444], [2.8, 2.696, 7.382], [2.264, 1.725, 9.661], [7.057, 6.459, 13.255], [4.827, 7.771, 11.768], [9.347, 2.106, 7.421], [7.524, 4.675, 6.173], [1.329, 2.589, 13.522], [7.769, 8.031, 7.502], [3.407, 0.81, 11.862], [6.704, 9.218, 7.532], [0.029, 6.609, 8.687], [1.319, 7.165, 17.058], [3.265, 4.152, 5.298], [8.193, 6.123, 5.788], [9.105, 8.671, 5.262], [3.877, 9.81, 17.889], [5.637, 1.125, 13.335], [9.031, 0.352, 9.6], [4.966, 1.236, 11.905], [9.963, 10.041, 5.574], [0.976, 9.902, 5.055], [5.645, 8.907, 6.347], [2.952, 1.328, 8.247], [5.711, 0.217, 10.845], [4.469, 8.273, 17.673], [6.43, 3.755, 11.453], [3.606, 7.897, 10.762], [1.998, 0.997, 11.083], [3.329, 4.719, 13.913], [9.6, 5.35, 9.093], [2.338, 2.895, 5.825], [5.682, 5.179, 11.352], [3.557, 6.643, 9.788], [7.44, 6.336, 9.919], [3.351, 7.867, 7.421], [0.69, 3.065, 5.693], [9.98, 10.101, 7.197], [4.397, 5.188, 5.936], [4.946, 10.139, 9.559], [5.941, 9.062, 8.929], [8.278, 0.818, 12.52], [5.934, 4.643, 5.733], [2.359, 10.478, 5.67], [3.961, 5.355, 7.504], [3.424, 9.337, 5.248], [2.252, 0.192, 7.302], [2.692, 1.472, 5.075], [4.458, 0.77, 8.51], [8.807, 7.499, 6.395], [10.143, 7.243, 7.258], [4.354, 6.725, 5.321], [0.211, 7.744, 9.862], [7.591, 3.762, 10.274], [5.256, 2.668, 11.2], [9.003, 0.622, 7.978], [7.481, 0.161, 7.548], [2.195, 8.039, 11.696], [3.901, 5.034, 23.516], [5.051, 3.283, 23.941], [8.064, 8.49, 19.864], [6.507, 4.948, 14.958], [5.206, 8.537, 15.655], [0.555, 10.377, 18.291], [10.301, 3.293, 23.945], [1.37, 0.064, 20.208], [4.376, 5.458, 18.714], [2.868, 4.477, 15.482], [2.609, 3.291, 23.892], [7.16, 3.467, 12.884], [5.371, 5.035, 22.127], [6.89, 9.522, 15.387], [7.545, 1.742, 15.209], [5.37, 8.536, 22.125], [10.297, 10.292, 23.94], [5.443, 3.6, 18.343], [7.855, 10.29, 23.89], [7.897, 8.54, 21.933], [5.372, 1.538, 22.122], [1.88, 4.321, 18.044], [2.606, 10.288, 23.888], [7.941, 0.038, 17.396], [6.568, 1.88, 18.187], [2.65, 1.543, 21.933], [9.61, 1.331, 18.729], [2.648, 8.542, 21.928], [3.916, 2.521, 17.273], [5.048, 10.287, 23.937], [5.046, 6.785, 23.94], [5.923, 6.672, 16.045], [5.842, 6.768, 18.257], [1.236, 10.293, 22.414], [2.829, 1.478, 19.853], [7.899, 5.039, 21.935], [10.297, 6.789, 23.941], [1.963, 1.979, 14.919], [7.854, 6.793, 23.891], [4.024, 8.706, 14.201], [6.489, 3.287, 22.415], [7.886, 1.648, 19.798], [1.239, 3.293, 22.417], [7.256, 8.228, 17.997], [6.578, 6.939, 20.191], [7.901, 1.542, 21.934], [7.174, 10.296, 20.262], [7.858, 3.29, 23.892], [2.762, 4.862, 19.782], [3.898, 8.536, 23.513], [9.149, 8.54, 23.518], [8.206, 5.016, 19.876], [6.485, 6.786, 22.416], [9.152, 5.039, 23.519], [2.604, 6.792, 23.884], [3.904, 1.536, 23.516], [1.555, 6.5, 20.111], [0.107, 3.181, 18.672], [6.487, 10.288, 22.415], [0.12, 8.542, 22.128], [6.969, 5.094, 18.287], [6.672, 3.348, 20.23], [9.926, 8.856, 19.078], [9.167, 3.264, 20.144], [9.152, 1.542, 23.52], [0.157, 6.878, 18.717], [0.122, 1.545, 22.129], [2.65, 5.037, 21.931], [1.234, 6.791, 22.412], [9.153, 6.781, 20.198], [4.181, 0.138, 19.226], [0.12, 5.041, 22.126], [10.192, 9.688, 16.528], [7.442, 8.685, 11.345], [1.422, 3.255, 20.305], [5.865, 3.804, 16.375], [2.435, 3.672, 13.028], [8.405, 4.428, 15.27], [3.99, 3.162, 19.835], [0.248, 5.472, 14.96], [9.822, 5.046, 18.543], [8.553, 8.808, 16.414], [2.326, 9.753, 17.565], [1.597, 1.735, 18.133], [10.069, 9.019, 12.02], [0.275, 7.241, 15.506], [1.256, 8.265, 14.325], [2.71, 7.838, 13.54], [4.902, 4.491, 13.864], [6.528, 6.855, 11.604], [0.082, 3.279, 16.51], [8.622, 10.036, 11.306], [2.942, 6.178, 13.456], [7.229, 1.833, 13.509], [9.082, 8.07, 14.781], [6.628, 0.875, 16.524], [2.345, 3.029, 16.53], [4.816, 10.441, 16.629]]}, "structure_after_r2SCAN": {"cell_angstrom": [10.5, 10.5, 29.0], "elements": "O O O O O Si Si Si Si O Si Si O O O O O O O O Si Si O O Si Si O O O O Si O O Si Si O O Si O O Si Si Si Si O Si O O O O O O Si Si O O O Si O O O O O Si O O O O O Si O O Hf O Hf Hf Hf Hf O O O O O O O O O O O Hf O O O O O O O O O O O O O O Hf Hf Hf O O O O O Hf Hf Hf O O O O O Hf Hf Hf Hf Hf Hf O Hf O Hf Hf O O O O O Hf Hf O O Hf O O O O O O O O O O O O Nb O O O Nb O Al O Nb O Nb O Al O Nb Nb O", "tags": "01101001111001001110010101100011110000111111101110000111000000000011100122111121112121122122212112121221121221212121121212212222112211112122211211111111111111111111111111", "positions_angstrom": [[1.5, 6.109, 8.39], [0.944, 1.633, 12.177], [1.233, 10.154, 10.501], [9.453, 1.032, 5.063], [9.082, 7.198, 16.996], [4.208, 8.184, 6.068], [9.647, 2.476, 5.858], [9.799, 4.132, 15.141], [0.751, 8.713, 10.984], [3.611, 9.285, 9.942], [7.994, 4.962, 9.242], [3.072, 6.487, 8.257], [7.533, 4.379, 7.759], [10.261, 3.253, 13.831], [8.498, 3.562, 5.444], [2.8, 2.696, 7.382], [2.238, 1.73, 9.648], [7.024, 6.437, 13.21], [4.802, 7.791, 11.764], [9.347, 2.106, 7.421], [7.524, 4.675, 6.173], [1.208, 2.59, 13.493], [7.769, 8.031, 7.502], [3.339, 0.817, 11.849], [6.704, 9.218, 7.532], [0.023, 6.595, 8.684], [1.095, 7.256, 17.046], [3.265, 4.152, 5.298], [8.193, 6.123, 5.788], [9.105, 8.671, 5.262], [3.668, 9.88, 17.87], [5.543, 1.172, 13.322], [9.021, 0.364, 9.599], [4.894, 1.258, 11.88], [9.963, 10.041, 5.574], [0.976, 9.902, 5.055], [5.645, 8.907, 6.347], [2.952, 1.328, 8.247], [5.665, 0.219, 10.857], [4.242, 8.333, 17.662], [6.358, 3.766, 11.4], [3.576, 7.912, 10.767], [1.938, 1.004, 11.066], [3.204, 4.712, 13.852], [9.595, 5.335, 9.086], [2.338, 2.895, 5.825], [5.624, 5.194, 11.284], [3.549, 6.661, 9.784], [7.43, 6.341, 9.899], [3.351, 7.867, 7.421], [0.69, 3.065, 5.693], [9.98, 10.101, 7.197], [4.397, 5.188, 5.936], [4.931, 10.132, 9.559], [5.936, 9.064, 8.926], [8.207, 0.82, 12.54], [5.934, 4.643, 5.733], [2.359, 10.478, 5.67], [3.961, 5.355, 7.504], [3.424, 9.337, 5.248], [2.252, 0.192, 7.302], [2.692, 1.472, 5.075], [4.458, 0.77, 8.51], [8.807, 7.499, 6.395], [10.143, 7.243, 7.258], [4.354, 6.725, 5.321], [0.169, 7.746, 9.844], [7.549, 3.76, 10.251], [5.185, 2.674, 11.142], [9.003, 0.622, 7.978], [7.481, 0.161, 7.548], [2.149, 8.061, 11.667], [3.667, 5.119, 23.48], [4.817, 3.368, 23.905], [7.824, 8.577, 19.832], [6.348, 5.0, 14.981], [5.021, 8.592, 15.66], [0.338, 10.452, 18.257], [10.067, 3.378, 23.909], [1.142, 0.139, 20.161], [4.163, 5.516, 18.681], [2.711, 4.495, 15.414], [2.375, 3.376, 23.856], [7.071, 3.47, 12.827], [5.138, 5.119, 22.091], [6.686, 9.61, 15.361], [7.419, 1.804, 15.191], [5.137, 8.621, 22.089], [10.064, 10.377, 23.904], [5.242, 3.654, 18.337], [7.622, 10.375, 23.855], [7.664, 8.625, 21.897], [5.138, 1.622, 22.086], [1.689, 4.389, 17.998], [2.372, 10.372, 23.852], [7.779, 0.117, 17.332], [6.371, 1.927, 18.16], [2.416, 1.628, 21.897], [9.4, 1.408, 18.689], [2.415, 8.626, 21.892], [3.716, 2.567, 17.265], [4.814, 10.371, 23.902], [4.812, 6.869, 23.904], [5.75, 6.728, 16.029], [5.616, 6.833, 18.248], [1.003, 10.378, 22.379], [2.606, 1.555, 19.824], [7.666, 5.124, 21.9], [10.063, 6.874, 23.905], [1.782, 1.987, 14.91], [7.62, 6.878, 23.855], [3.87, 8.644, 14.182], [6.256, 3.372, 22.38], [7.682, 1.723, 19.772], [1.006, 3.378, 22.381], [7.015, 8.321, 17.958], [6.338, 7.033, 20.156], [7.667, 1.627, 21.898], [6.96, 10.383, 20.224], [7.624, 3.375, 23.856], [2.542, 4.939, 19.747], [3.665, 8.62, 23.478], [8.915, 8.624, 23.483], [7.995, 5.089, 19.847], [6.252, 6.871, 22.38], [8.918, 5.124, 23.484], [2.371, 6.876, 23.848], [3.67, 1.621, 23.48], [1.325, 6.567, 20.064], [-0.11, 3.262, 18.627], [6.254, 10.373, 22.379], [-0.113, 8.626, 22.093], [6.754, 5.168, 18.259], [6.456, 3.423, 20.188], [9.674, 8.944, 19.027], [8.954, 3.342, 20.108], [8.919, 1.627, 23.484], [-0.08, 6.956, 18.684], [-0.112, 1.63, 22.093], [2.416, 5.121, 21.895], [1.001, 6.875, 22.376], [8.916, 6.866, 20.156], [3.959, 0.201, 19.217], [-0.114, 5.125, 22.091], [10.039, 9.671, 16.477], [7.421, 8.696, 11.322], [1.2, 3.337, 20.259], [5.704, 3.807, 16.352], [2.37, 3.606, 12.981], [8.249, 4.453, 15.211], [3.773, 3.234, 19.812], [0.053, 5.582, 14.934], [9.609, 5.119, 18.515], [8.34, 8.877, 16.406], [2.119, 9.848, 17.533], [1.381, 1.809, 18.095], [10.046, 9.051, 11.991], [0.058, 7.361, 15.486], [1.1, 8.278, 14.265], [2.549, 7.794, 13.517], [4.79, 4.556, 13.823], [6.49, 6.857, 11.578], [-0.084, 3.359, 16.452], [8.582, 10.059, 11.312], [2.762, 6.139, 13.335], [7.145, 1.861, 13.485], [8.859, 8.152, 14.753], [6.445, 0.952, 16.475], [2.152, 3.08, 16.504], [4.627, 10.499, 16.621]]}, "run_times": ["melt and quench of 2 cells with the learned potential PET-MAD, 64 runs (170 atoms): 2,141 to 6,332 s each on 4 vCPUs (AMD EPYC, Intel Xeon).", "r²SCAN relaxation, 128 runs (170 atoms): 119 to 1,205 s each on 16 vCPUs (AMD EPYC, Intel Xeon).", "HSE06 single point, 4 runs (170 atoms): 407 to 812 s each on 16 vCPUs (AMD EPYC)."]}